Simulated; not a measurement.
{"material": "amorphous Ge₃₀As₂₁Te₂₇S₂₂", "family": "selector and phase-change alloys", "design": {"base": "Ge", "second": "Te", "second_percent": 27, "third": "As", "third_percent": 21, "fourth": "S", "fourth_percent": 22}, "nominal_atomic_percent": {"As": 21.0, "Ge": 30.0, "S": 22.0, "Te": 27.0}, "method": "One cell of this glass, which learned potentials quenched from the melt and DFT then relaxed. One cell's values scatter about the glass's. The melts were cooled under a load, which was chosen to bring six trial glasses near their measured densities. So fast a quench leaves more disorder than a real glass has, and the composition may really crystallise or unmix. VASP then calculated the cells in r²SCAN+rVV10 at one k-point, without spin. A cell counts as relaxed if no force is over 0.15 eV/Å. A learned potential proposes how the ions follow a strain or a field, and directions in which it slides are pinned. That can leave one cell's modulus a fifth too high. The moduli are Voigt's averages, an upper bound. Neighbours are counted within 0.4 Å of the sum of their covalent radii but not across four-membered rings, and their means are over the atoms. The mean bond length averages each kind of bond's median. The formation energy is from the elements' crystals and molecules, whose runs had their own cutoff and k-meshes, with no correction. The electrons' responses are plain r²SCAN's. The spectrum is of independent electrons on a finer mesh, with the empty bands raised by HSE06's shift. Tauc's line is fitted where α is 100,000 to 400,000 per cm. The index is at 1550 nm, from that spectrum alone. The index leaves out the defects' absorption, below the Tauc gap or under 0.25 eV in r²SCAN. A nearly gapless cell's index can be a fifth from the others'.", "check_against_measurements": {"summary": "Against measurements on chalcogenide films and glasses, this method's mean error, and its root-mean-square error in a change, were: density 3% low and 4% (32 cases, and 1 with no value); Young's modulus 14% low and 20% (32 cases); index 7% high and 11% (18 cases); dielectric constant κ 4% high and 24% (8 cases, and 2 with no value); Tauc gap 22% low and 29% (27 cases). Over amorphous materials of all sorts, they were 1% high and 2% for 50 bond lengths, and 1% high and 13% for 53 coordination numbers. Between like materials the Tauc gap did no better than predicting no change. There were too few cases to judge dielectric constant κ. No formation energy or thermal conductivity was compared.", "properties": {"density": {"bar": "met", "least_change_taken_as_resolved": "10%"}, "Young's modulus": {"bar": "missed, with an error in a change of 20%, against a bar of 13% and 44% for predicting no change", "least_change_taken_as_resolved": "22%"}, "refractive index": {"bar": "missed, with an error in a change of 11%, against a bar of 3.5% and 22% for predicting no change", "least_change_taken_as_resolved": "13%"}, "mean bond length": {"bar": "missed, with an error in a change of 2.7% among films, against a bar of 2% and 22% for predicting no change", "least_change_taken_as_resolved": "4%"}, "mean coordination number": {"bar": "missed, with an error in a change of 13% (15% among films), against a bar of 10% and 69% for predicting no change", "least_change_taken_as_resolved": "17%"}}, "failed": {"Tauc gap, between like materials": "an error in a change of 29%, against a bar of 9% and 24% for predicting no change"}}, "atoms_in_the_cell": {"As": 22, "Ge": 31, "S": 23, "Te": 28}, "density_g_per_cm3": 4.552, "youngs_modulus_gpa": 19.631, "mean_coordination": 2.827, "mean_bond_length_angstrom": 2.482, "formation_energy_ev_per_atom": -0.036, "bulk_modulus_gpa": 16.961, "shear_modulus_gpa": 7.509, "failures": [], "structure_from_the_learned_potential": {"cubic_cell_side_angstrom": 14.378, "positions_angstrom": {"As": [[10.778, 12.702, 5.883], [9.818, 10.7, 0.036], [0.328, 12.65, 1.632], [5.462, 8.537, 8.984], [2.003, 1.685, 11.413], [1.55, 0.796, 3.453], [11.329, 13.99, 2.784], [1.106, 14.045, 14.093], [12.613, 14.059, 4.869], [2.284, 11.369, 2.376], [13.753, 7.337, 1.844], [3.848, 2.137, 1.052], [11.788, 12.163, 14.251], [13.707, 10.718, 0.464], [3.444, 13.333, 13.594], [4.797, 14.256, 1.046], [1.43, 1.72, 1.161], [12.822, 3.203, 7.201], [12.678, 9.524, 2.439], [0.259, 3.347, 12.174], [10.446, 11.833, 3.561], [1.358, 7.939, 0.471]], "Ge": [[1.434, 3.365, 6.483], [6.449, 6.467, 1.772], [10.365, 3.31, 12.187], [0.479, 14.044, 10.079], [12.361, 5.548, 10.619], [11.116, 2.957, 1.219], [6.278, 8.357, 11.345], [8.706, 1.658, 8.175], [13.743, 10.414, 8.709], [8.511, 6.047, 4.871], [5.422, 0.233, 8.179], [10.141, 8.071, 8.314], [5.415, 10.953, 9.585], [8.178, 12.507, 2.787], [9.13, 10.105, 12.081], [11.779, 7.219, 5.175], [1.227, 4.53, 2.634], [5.59, 11.455, 4.825], [12.275, 10.725, 6.488], [5.095, 7.889, 4.558], [5.147, 4.504, 6.139], [6.663, 12.503, 8.131], [3.368, 13.527, 2.925], [9.384, 0.995, 3.43], [12.427, 12.112, 11.877], [2.881, 11.63, 7.694], [7.276, 1.904, 10.228], [3.345, 2.565, 9.377], [11.882, 2.039, 5.214], [8.861, 8.91, 3.166], [12.515, 2.038, 12.407]], "S": [[10.139, 6.807, 3.438], [4.131, 9.815, 5.172], [14.063, 4.145, 10.142], [10.598, 9.112, 6.139], [4.627, 7.608, 2.401], [6.507, 11.0, 2.845], [9.649, 2.224, 5.264], [9.031, 2.279, 1.659], [4.002, 6.54, 5.888], [5.546, 0.45, 10.43], [2.639, 4.34, 8.074], [7.302, 11.489, 6.235], [6.677, 1.626, 7.009], [4.423, 13.36, 4.911], [0.174, 1.704, 7.294], [7.999, 7.955, 1.249], [3.407, 11.861, 9.958], [12.226, 1.3, 0.109], [14.064, 4.714, 6.013], [7.351, 8.082, 5.063], [3.289, 0.857, 7.862], [7.433, 14.369, 3.74], [10.366, 4.509, 10.308]], "Te": [[8.733, 7.554, 11.735], [3.482, 10.897, 0.118], [4.492, 7.142, 12.869], [1.08, 6.967, 3.798], [0.357, 12.739, 7.654], [10.228, 4.978, 14.2], [14.045, 10.402, 4.521], [6.488, 10.954, 12.041], [8.39, 12.898, 0.223], [1.645, 9.111, 7.694], [0.597, 11.74, 11.538], [7.029, 5.29, 8.027], [3.024, 2.82, 4.438], [6.222, 5.218, 13.872], [5.602, 4.068, 10.071], [10.22, 5.645, 6.895], [12.612, 3.681, 3.224], [4.015, 2.795, 12.915], [0.527, 8.103, 12.317], [2.057, 5.437, 0.244], [6.768, 4.532, 3.656], [8.27, 1.866, 12.621], [8.86, 13.428, 9.059], [11.087, 10.474, 10.372], [12.7, 7.187, 8.649], [3.058, 7.923, 9.851], [12.088, 0.103, 10.635], [12.639, 6.582, 13.012]]}}, "structure_relaxed_by_dft": {"cubic_cell_side_angstrom": 14.414, "positions_angstrom": {"As": [[10.885, 12.802, 5.923], [9.906, 10.698, 0.163], [0.34, 12.601, 1.808], [5.353, 8.598, 9.012], [1.93, 1.439, 11.603], [1.588, 0.752, 3.505], [11.393, 13.937, 2.732], [1.037, 14.022, 14.285], [12.751, 14.057, 4.793], [2.33, 11.322, 2.464], [13.714, 7.34, 1.803], [3.913, 2.089, 1.037], [11.852, 12.182, 14.362], [13.774, 10.704, 0.564], [3.359, 13.322, 13.669], [4.788, 14.209, 1.032], [1.486, 1.693, 1.231], [12.981, 3.206, 7.147], [12.667, 9.538, 2.497], [0.268, 3.21, 12.142], [10.461, 11.837, 3.649], [1.25, 7.955, 0.392]], "Ge": [[1.625, 3.413, 6.399], [6.452, 6.61, 1.724], [10.354, 3.29, 12.209], [0.327, 14.157, 10.194], [12.433, 5.502, 10.58], [11.156, 2.959, 1.207], [6.191, 8.329, 11.374], [8.816, 1.476, 8.178], [13.778, 10.531, 8.783], [8.555, 6.124, 4.71], [5.464, 0.236, 8.04], [10.046, 7.967, 8.218], [5.368, 11.0, 9.657], [8.198, 12.528, 2.835], [9.151, 9.988, 12.244], [11.829, 7.224, 5.232], [1.322, 4.487, 2.581], [5.64, 11.498, 4.845], [12.305, 10.759, 6.539], [5.104, 7.959, 4.554], [4.684, 4.589, 6.342], [6.643, 12.498, 8.151], [3.387, 13.519, 2.955], [9.477, 0.947, 3.425], [12.432, 12.093, 11.979], [2.821, 11.788, 7.764], [7.379, 2.157, 10.151], [3.614, 2.278, 9.625], [12.079, 2.034, 5.139], [8.854, 9.019, 3.127], [12.488, 2.025, 12.409]], "S": [[10.221, 6.93, 3.392], [4.194, 9.877, 5.299], [14.216, 4.18, 10.131], [10.632, 9.146, 6.154], [4.676, 7.809, 2.369], [6.497, 11.036, 2.839], [9.84, 2.268, 5.185], [9.092, 2.232, 1.649], [3.83, 6.713, 5.817], [5.556, 0.728, 10.298], [2.852, 4.514, 7.867], [7.371, 11.53, 6.243], [6.828, 1.605, 6.947], [4.524, 13.419, 4.927], [0.37, 1.823, 7.361], [8.059, 8.024, 1.175], [3.394, 11.975, 10.048], [12.332, 1.342, 0.119], [14.206, 4.705, 5.932], [7.375, 8.118, 5.056], [3.285, 0.661, 7.879], [7.487, 0.004, 3.77], [10.45, 4.427, 10.273]], "Te": [[8.633, 7.454, 11.693], [3.375, 10.879, 0.115], [4.35, 7.208, 12.916], [1.09, 6.998, 3.669], [0.285, 12.87, 7.74], [10.193, 4.956, 14.226], [14.057, 10.319, 4.603], [6.542, 10.941, 12.107], [8.481, 12.897, 0.261], [1.6, 9.173, 7.787], [0.555, 11.805, 11.544], [6.653, 5.597, 7.92], [3.292, 2.622, 4.521], [6.024, 5.275, 13.974], [6.3, 4.573, 10.409], [10.127, 5.578, 6.757], [12.702, 3.762, 3.174], [3.931, 2.749, 12.933], [0.367, 8.197, 12.259], [1.756, 5.393, 0.103], [6.85, 4.661, 3.463], [8.236, 1.847, 12.591], [8.787, 13.32, 9.247], [11.145, 10.299, 10.591], [12.672, 7.174, 8.622], [2.965, 7.998, 9.977], [11.961, 0.01, 10.705], [12.565, 6.588, 12.956]]}}, "run_times": ["melt and quench on a learned NEP in LAMMPS, and an anneal on PET-MAD-S 1.6, 6 runs (96 to 104 atoms): 810 to 995 s each on 4 vCPUs (Intel Xeon).", "r²SCAN+rVV10 relaxation in VASP, 6 runs (96 to 104 atoms): 503 to 1,821 s each on 16 vCPUs (AMD EPYC, Intel Xeon).", "r²SCAN response to a field in VASP, 3 runs (96 to 104 atoms): 1,148 to 4,193 s each on 16 vCPUs (AMD EPYC, Intel Xeon).", "r²SCAN+rVV10 force constants in VASP, 2 runs (96 atoms): 374 to 531 s each on 16 vCPUs (AMD EPYC, Intel Xeon).", "r²SCAN+rVV10 elastic constants in VASP, 6 runs (96 to 104 atoms): 793 to 1,221 s each on 16 vCPUs (AMD EPYC, Intel Xeon).", "HSE06 levels in VASP, 4 runs (96 to 104 atoms): 132 to 267 s each on 16 vCPUs (AMD EPYC, Intel Xeon).", "r²SCAN optical spectrum in VASP, 4 runs (96 to 104 atoms): 428 to 819 s each on 16 vCPUs (AMD EPYC, Intel Xeon).", "r²SCAN response to a field in VASP, with no result: 9,980 s on 16 vCPUs (AMD EPYC)."]}